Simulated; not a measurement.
{"formula": "CaAgP", "space_group": "Pnma", "property": "electronic permittivity and Born charges", "method": {"name": "HSE06 perturbation theory, with the ions held, on the structure from r²SCAN", "program": "dft", "known_error": "In our tests of HSE06 on 19 crystals without moments, the electronic permittivity was typically 2% from the measured one, and at worst 35% too low."}, "notes": ["The structure's stability wasn't tested in HSE06."], "caution": "Some of these results are doubtful; see the notes after them.", "values": {"electronic_permittivity": null, "refractive_index": null, "principal_refractive_indices": null, "birefringence": null, "reflectance_below_the_gap": null, "electronic_polarisability_Å3_per_formula_unit": null, "electronic_permittivity_tensor": null, "born_charges_e": null}, "structure": {"cell": {"a": 7.143, "b": 4.18, "c": 8.02}, "sites": [["Ca", "4c", 0.0313, 0.25, 0.1828], ["Ag", "4c", 0.141, 0.25, 0.5596], ["P", "4c", 0.2527, 0.25, 0.8759]], "relaxed_in": "r²SCAN", "starting_structure": "a calculated one from the Open Quantum Materials Database"}, "ground_state": {"method": "r²SCAN", "program": "dft", "energy_above_hull_meV_per_atom": 12, "magnetic_order": "none"}, "notes_on_the_results": {"notes": ["Those differ slightly, which adds to the error of any difference between the runs, and can by itself fail a check.", "The numbers that follow are only as calculated, and are too unsure to count as results. The response to a field didn't converge with the k-points of our usual mesh, and no finer one was run.", "Electronic permittivity ε∞, with the ions held: 9.71 along a, 9.47 along b and 10.62 along c, with a mean of 9.93. Well below the gap and above the vibrations, the mean gives a refractive index of 3.152, and the birefringence is 0.183.", "Born charges in e, as means over directions: Ca +2.29, Ag +0.78, P −3.08.", "Where the gap without exact exchange is narrow or closed, as it is here, HSE06's electronic permittivity can be far off.", "The remaining notes are on the crystal's structure and ground state.", "The crystal lies 12 meV per atom above another structure of this formula, a measured one (COD 7209300) in space group P-62m.", "At its size, the gap in r²SCAN is typically 20 to 40% too narrow, by our tests, and can be under half the real one."]}, "run_times": {"this_property": ["HSE06 single point (12 atoms, 32 k-points): 24 s on 16 vCPUs (Intel Xeon).", "HSE06 DFPT permittivity and Born charges with their ground state (12 atoms, 32 k-points): 18 min on 16 vCPUs (Intel Xeon).", "r²SCAN DFPT permittivity and Born charges with their ground state (12 atoms, 32 k-points): 70 s on 16 vCPUs (Intel Xeon).", "r²SCAN DFPT permittivity and Born charges with their ground state (12 atoms, 168 k-points, further k-points of its own for the field's response): 95 s on 16 vCPUs (Intel Xeon).", "Together these used 5.5 vCPU-hours."]}}